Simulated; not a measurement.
{"formula": "Sn4AsSe3", "space_group": "I4/mmm", "property": "plasma frequency and Fermi velocity", "method": {"name": "r²SCAN+rVV10", "program": "The DFT code and BoltzTraP2 26.3.1", "known_error": "In our tests on 28 metals, its plasma frequencies missed the measured ones by 13% in the median and were mostly too high, most of all in the magnets Fe and FeSn, at 1.7 and 2.6 times the measured."}, "notes": ["BoltzTraP2 interpolated the bands from 278 irreducible k-points. The sums over the Fermi surface are at 300 K, without spin–orbit coupling. The plasma frequency is Drude's, unscreened. All electrons are taken to have one mean free path λ, which isn't calculated. Correlations that make electrons heavier are left out."], "values": {"plasma_frequency_eV": 3.87, "rms_fermi_velocity_1e5_m_per_s": 6.58, "resistivity_times_mean_free_path_1e-16_ohm_m2": 23.4, "lowest_plasma_frequency_eV": 2.87, "highest_plasma_frequency_eV": 4.28, "resistivity_times_mean_free_path_along_best_axis_1e-16_ohm_m2": 19.6, "resistivity_times_mean_free_path_along_worst_axis_1e-16_ohm_m2": 38.5}, "structure": {"cell": {"a": 5.886, "c": 11.925}, "sites": [["Sn", "4c", 0, 0.5, 0], ["Sn", "4e", 0, 0, 0.2415], ["As", "2a", 0, 0, 0], ["Se", "2b", 0, 0, 0.5], ["Se", "4d", 0, 0.5, 0.25]], "relaxed_in": "r²SCAN+rVV10", "starting_structure": "a calculated one from the Alexandria database"}, "ground_state": {"method": "r²SCAN+rVV10", "program": "dft", "energy_above_hull_meV_per_atom": 57, "magnetic_order": "none"}, "notes_on_the_results": {"notes": ["The plasma frequency is 4.28 eV in the ab plane and 2.87 along c, with a root mean square of 3.87. On their own k-mesh, these sums have 0.34 states per eV and atom at the Fermi level.", "The resistivity times λ is 19.6 × 10⁻¹⁶ Ω m² in the ab plane and 38.5 along c, with a harmonic mean of 23.4."]}, "run_times": {"this_property": ["r²SCAN+rVV10 single point with band energies (8 atoms, 245 k-points, bands at 46 k-points): 16 s on 4 vCPUs (AMD EPYC).", "r²SCAN+rVV10 single point with band energies, 4 runs (8 atoms, 245 k-points): from 8 s (bands at 105 k-points) to 16 s (bands at 320 k-points) on 16 vCPUs (AMD EPYC), summing to 52 s.", "BoltzTraP2, band interpolation and Boltzmann transport, 3 runs (8 atoms, 4 bands): from 7 s (278 irreducible k-points) to 8 s (105 irreducible k-points) on 4 vCPUs (AMD EPYC), summing to 23 s.", "Together these used 16 vCPU-minutes."]}}